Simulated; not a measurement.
{"formula": "BaCuScSe3", "space_group": "Cmcm", "property": "phonon spectrum", "method": {"name": "harmonic phonons by finite displacements in r²SCAN", "program": "The DFT code for the forces and phonopy 4.13 for the interpolation, with our own scripts for the force constants and sums", "known_error": "In our tests of r²SCAN on insulators without moments, the highest optical frequency at Γ, without any longitudinal shift, was typically 1.3% from the measured one (91 crystals) and the entropy at 298 K 1.2% (62), with nine in ten within about 6 and 4%, but one soft polar mode was 30% too low."}, "notes": ["The force constants are from frozen waves at 6 distinct wavevectors, on a superlattice that is at least 8 Å across.", "The LO–TO splitting is from Born charges and ε∞ found by perturbation theory with r²SCAN.", "The optical frequencies at Γ are without the shift of the longitudinal modes.", "On a superlattice under 10 Å across the displacements may be off by 5% or more, since it has few of the long waves on which they rest.", "The sums over the modes are given whether or not the crystal survives to each temperature, and leave out anharmonicity and thermal expansion.", "An instability between the calculated wavevectors could be missed, as could a weak one to a uniform strain.", "The Debye temperature is that of a Debye spectrum with the same mean frequency, and can lie far from the usual one, which rests on the sound waves.", "The dispersion's lines are in the reciprocal axes of the conventional cell, and run from Γ up to the wave that doubles the primitive cell. A point with * is interpolated, which is least sure for the lowest branches, and can make a real mode imaginary. At ζ = 0 the longitudinal modes have their shift for that direction. On a superlattice under 10 Å across, a low mode with * can be off by half or more, as one was in our test of HfVGe.", "Wavevectors q are in the reciprocal axes of the conventional cell. After ≡ comes the shortest equivalent one.", "The remaining notes are on the crystal's structure and ground state.", "r²SCAN puts Cu's and Ag's filled d levels too high, so such a compound's gap is typically 0.6 to 1.1 eV too narrow, and can close."], "values": {"has_imaginary_modes": false, "highest_frequency_cm-1": 263, "optical_frequencies_at_gamma_cm-1": [55, 59, 63, 69, 70, 79, 81, 85, 91, 93, 95, 101, 103, 109, 119, 124, 141, 145, 146, 161, 162, 171, 175, 179, 181, 181, 182, 188, 194, 195, 224, 237, 248], "highest_longitudinal_frequency_at_gamma_cm-1": 263, "frequencies_at_zone_boundary_cm-1": {"q = (0, 0, 1/2)": [32, 32, 36, 36, 61, 61, 70, 70, 82, 82, 87, 87, 97, 97, 108, 108, 122, 122, 123, 123, 146, 146, 153, 153, 173, 173, 181, 181, 183, 183, 194, 194, 230, 230, 257, 257], "q = (1, 0, 0) ≡ (0, 1, 0)": [35, 53, 54, 56, 56, 61, 62, 73, 74, 77, 77, 85, 86, 99, 104, 106, 111, 116, 121, 140, 146, 147, 162, 166, 174, 177, 178, 180, 182, 183, 190, 190, 195, 237, 244, 259], "q = (1, 0, 1/2) ≡ (0, 1, 1/2)": [50, 50, 58, 58, 63, 63, 63, 63, 76, 76, 83, 83, 88, 88, 107, 107, 119, 119, 127, 127, 147, 147, 153, 153, 174, 174, 182, 182, 182, 182, 190, 190, 238, 238, 248, 248], "q = (1/2, 1/2, 0)": [54, 57, 61, 69, 79, 79, 82, 86, 92, 92, 93, 109, 112, 115, 115, 124, 129, 134, 135, 137, 151, 153, 155, 171, 176, 177, 178, 178, 178, 188, 190, 191, 191, 215, 223, 227], "q = (1/2, 1/2, 1/2)": [57, 57, 65, 65, 78, 78, 85, 85, 91, 91, 111, 111, 113, 113, 125, 125, 127, 127, 137, 137, 149, 149, 154, 154, 178, 178, 178, 178, 185, 185, 190, 190, 214, 214, 220, 220]}, "dispersion_cm-1": {"(ζ, 0, 0)": {"ζ = 0": [0, 0, 0, 55, 59, 63, 70, 70, 79, 81, 85, 92, 93, 95, 101, 103, 109, 119, 124, 141, 145, 161, 162, 171, 175, 178, 179, 181, 181, 188, 194, 195, 224, 237, 239, 248], "ζ = 1/2*": [55, 56, 65, 66, 77, 80, 82, 87, 89, 93, 95, 109, 112, 115, 116, 124, 129, 134, 135, 138, 151, 152, 155, 171, 177, 177, 177, 178, 179, 189, 190, 191, 191, 215, 225, 225], "ζ = 1": [35, 53, 54, 56, 56, 61, 62, 73, 74, 77, 77, 85, 86, 99, 104, 106, 111, 116, 121, 140, 146, 147, 162, 166, 174, 177, 178, 180, 182, 183, 190, 190, 195, 237, 244, 259]}, "(0, ζ, 0)": {"ζ = 0": [0, 0, 0, 55, 59, 63, 69, 70, 79, 81, 85, 91, 93, 95, 103, 106, 119, 124, 137, 141, 145, 146, 161, 163, 171, 175, 179, 181, 181, 182, 188, 194, 195, 224, 248, 260], "ζ = 1/2*": [23, 32, 45, 55, 58, 62, 66, 68, 72, 79, 84, 85, 89, 99, 103, 108, 118, 123, 125, 141, 145, 147, 162, 164, 173, 176, 179, 180, 181, 182, 189, 192, 195, 231, 246, 259], "ζ = 1": [35, 53, 54, 56, 56, 61, 62, 73, 74, 77, 77, 85, 86, 99, 104, 106, 111, 116, 121, 140, 146, 147, 162, 166, 174, 177, 178, 180, 182, 183, 190, 190, 195, 237, 244, 259]}, "(0, 0, ζ)": {"ζ = 0": [0, 0, 0, 55, 60, 63, 69, 70, 79, 81, 85, 91, 93, 95, 101, 109, 111, 119, 124, 141, 145, 146, 161, 162, 171, 175, 179, 181, 182, 188, 191, 194, 223, 237, 248, 263], "ζ = 1/4*": [16, 19, 34, 49, 49, 70, 71, 74, 75, 83, 84, 90, 95, 99, 100, 109, 112, 120, 123, 139, 145, 146, 155, 158, 171, 174, 180, 182, 182, 186, 193, 194, 225, 235, 252, 262], "ζ = 1/2": [32, 32, 36, 36, 61, 61, 70, 70, 82, 82, 87, 87, 97, 97, 108, 108, 122, 122, 123, 123, 146, 146, 153, 153, 173, 173, 181, 181, 183, 183, 194, 194, 230, 230, 257, 257]}}, "density_of_states": {"bin_width_cm-1": 20, "percent_of_modes": [0, 1, 7, 13, 12, 11, 11, 7, 12, 15, 4, 5, 2, 0]}, "mean_frequency_cm-1": 134, "mean_frequency_by_element_cm-1": {"Ba": 82, "Cu": 120, "Sc": 179, "Se": 140}, "debye_temperature_of_the_mean_frequency_K": 256, "widest_gap_cm-1": 0, "zero_point_energy_meV_per_atom": 24.8, "vibrational_free_energy_meV_per_atom": {"50 K": 24, "100 K": 19, "200 K": -5, "298 K": -40, "600 K": -191, "1000 K": -451}, "vibrational_entropy_J_per_K_mol_atoms": {"50 K": 5.1, "100 K": 14.9, "200 K": 29.4, "298 K": 38.8, "600 K": 55.9, "1000 K": 68.5}, "isochoric_heat_capacity_J_per_K_mol_atoms": {"50 K": 9.7, "100 K": 18.2, "200 K": 22.9, "298 K": 24.0, "600 K": 24.7, "1000 K": 24.9}, "isochoric_specific_heat_at_298_K_J_per_g_K": 0.298, "mean_on_site_force_constant_N_per_m": {"Ba": 63, "Cu": 64, "Sc": 92, "Se": 101}, "rms_displacement_along_one_axis_at_298_K_Å": {"Ba": 0.107, "Cu": 0.119, "Sc": 0.096, "Se": 0.092}, "rms_displacement_along_one_axis_at_0_K_Å": {"Ba": 0.041, "Cu": 0.052, "Sc": 0.049, "Se": 0.042}, "rms_displacement_by_axis_at_298_K_Å": {"Ba": {"a": 0.089, "b": 0.105, "c": 0.125}, "Cu": {"a": 0.125, "b": 0.116, "c": 0.114}, "Sc": {"a": 0.095, "b": 0.1, "c": 0.092}, "Se": {"a": 0.091, "b": 0.094, "c": 0.09}}}, "structure": {"cell": {"a": 4.061, "b": 13.928, "c": 10.247}, "sites": [["Ba", "4c", 0, 0.2525, 0.25], ["Cu", "4c", 0, 0.5329, 0.25], ["Sc", "4a", 0, 0, 0], ["Se", "4c", 0, 0.9345, 0.25], ["Se", "8f", 0, 0.3709, 0.5532]], "relaxed_in": "r²SCAN", "starting_structure": "a calculated one, made by putting other elements into a structure from the Materials Project or the Crystallography Open Database and relaxing it with the learned potential PET-OMat"}, "ground_state": {"method": "r²SCAN", "program": "dft", "energy_above_hull_meV_per_atom": 0, "magnetic_order": "none"}, "notes_on_the_results": {"notes": ["The zone's boundary is listed only where a wave doubles the cell. The softest mode there has 47% of its kinetic energy on Se, 34% on Ba and 12% on Cu, and moves the atoms mostly along b. Ba moves furthest.", "The spectrum has no gap wider than 6 cm⁻¹."]}, "run_times": {"this_property": ["r²SCAN single point (12 atoms, 192 k-points): 43 s on 4 vCPUs (AMD EPYC).", "r²SCAN single point, 54 runs: from 22 s (12 atoms, 192 k-points) to 71 s (24 atoms, 96 k-points) on 16 vCPUs (AMD EPYC), summing to 43 min.", "r²SCAN DFPT permittivity and Born charges with their ground state (12 atoms, 96 k-points, further k-points of its own for the field's response): 2.8 min on 4 vCPUs (AMD EPYC 9R45).", "phonopy, phonon spectrum and thermal properties from given force constants (12 atoms): 3 s on 4 vCPUs (AMD EPYC).", "phonopy, phonon density of states from given force constants (12 atoms): 2 s on 4 vCPUs (AMD EPYC).", "phonopy, phonon dispersion from given force constants (12 atoms): 1 s on 4 vCPUs (AMD EPYC).", "Together these used 12 vCPU-hours."]}}